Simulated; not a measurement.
{"formula": "NiSn2F6", "space_group": "C2/c", "property": "altermagnetism and spin splitting", "method": {"name": "r²SCAN+U (U = 2.4 eV on Ni)", "program": "dft", "known_error": "Its classing of a given order agreed with a second analysis for all 137 antiferromagnets in our tests, so it is as sure as the calculated order and structure."}, "notes": ["The values leave out spin–orbit coupling.", "The remaining notes are on the crystal's structure and ground state.", "In our tests on five chlorides and bromides, the gap in r²SCAN with a U was up to 1.5 eV too narrow. We have tested no fluoride, whose gap may be several eV too narrow.", "r²SCAN+U can choose the wrong magnetic order, or give one to a crystal that really has none."], "values": {"is_altermagnet": false, "largest_spin_moment_within_a_sphere_μB": 1.75}, "structure": {"cell": {"a": 9.562, "b": 11.498, "c": 5.409, "beta": 105.03}, "sites": [["Ni", "4e", 0, 0.0676, 0.25], ["Sn", "8f", 0.157, 0.3727, 0.1206], ["F", "8f", 0.0957, 0.389, 0.4669], ["F", "8f", 0.118, 0.0561, 0.6174], ["F", "8f", 0.1282, 0.1933, 0.175]], "relaxed_in": "r²SCAN+U (U = 2.4 eV on Ni)", "starting_structure": "a calculated one from the Alexandria database"}, "ground_state": {"method": "r²SCAN+U", "program": "dft", "energy_above_hull_meV_per_atom": 78, "magnetic_order": "antiferromagnetic"}, "notes_on_the_results": {"notes": ["In the calculated order, spins are opposed in all of the Ni–Ni pairs at 3.12 Å. The real crystal's pattern can be another.", "It isn't an altermagnet, since an inversion takes one spin's atoms to the other's, which makes the two spins' bands the same at every k-point. None of the orders that were searched is one."]}}